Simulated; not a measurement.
{"series": "A free film of a compound in the phase tetragonal (P4₂/nmc) with (001) faces, 4 layers of cations thick, with its lattice free, bare", "what_changes": "the compound", "about": "These values are gathered from the members' own records, and the series may have further members that aren't given here. A pair of members is compared in the methods that have both. The methods disagree on it if two put it in opposite orders, each by more than any stated margin, and it's otherwise too close to tell if one is within that margin. Signs are counted likewise. A percentage is null where the mean size is within the margin. Agreement between methods doesn't show that they're right.", "quantities": [{"quantity": "the film's energy over the compound's usual crystal, in meV per cation", "methods_and_checks": ["Single points, in VASP unless another code is named, on r²SCAN+rVV10 structures that the learned potential PET-MAD searched, at 0 K with static nuclei. One-shot HSE06 is HSE06's energy and levels on r²SCAN+rVV10's orbitals, without self-consistency. r²SCAN+rVV10's bare surface energies, as means over Wulff shapes, against 17 measured on oxides, nearly all by calorimetry on powders: 28% off on average (our mark is 25%), and 7 are too large in size; the changes between them are 79% off (mark 50%), and 37 of 49 go the right way. This missed our marks. The measurements disagree too: monoclinic ZrO2 has 3.45 J/m² by its heat of solution (Radha et al., 2009), and 1.93 by that of adsorbing water (Drazin and Castro, 2015). r²SCAN+rVV10's shifts of the outer atoms, against 18 from diffraction on TiO2, Al2O3, MgO and ZnO: 64% off on average (our mark is 40%), and 12 are too large in size; 16 of 18 have the right sign. This missed our marks. A search with twice the effort, from another seed, found a lower form, by over 0.02 J/m², in 0 of 40 bare films that keep their phase. The largest gain was 0.00 J/m², or 0% of their mean surface energy. The records give the forms so found, but a film with no such start may have missed as much."], "members": [{"member": "HfO2", "note": "It has left its phase, as it was cut.", "r²SCAN+rVV10": 576.7, "r²SCAN": 479.4, "PBEsol": 448.6, "LDA": 545.0, "one-shot HSE06": 415.2, "HSE06": 414.1}, {"member": "ZrO2", "note": "It narrowly fails our marks, and is counted as having left its phase, though it may only be a distorted form of that. The levels' k-mesh misses the film's lowest empty level, so its electron affinity and gap aren't given.", "r²SCAN+rVV10": 543.1, "r²SCAN": 458.3, "PBEsol": 435.6, "LDA": 526.7, "one-shot HSE06": 412.4, "HSE06": 413.3}, {"member": "Hf0.5Zr0.5O2", "note": "It has left its phase, as it was cut.", "r²SCAN+rVV10": 543.0, "r²SCAN": 448.5, "PBEsol": 420.8, "LDA": 519.1, "one-shot HSE06": 389.5, "HSE06": 389.3}], "agreement": {"margin": 4.0, "all methods": {"on_each_member's_sign": {"agree": 3, "disagree": 0}, "on_each_pair's_order": {"agree": 1, "disagree": 0, "too_close_to_tell": 2}}, "r²SCAN against r²SCAN+rVV10": {"on_each_member's_sign": {"agree": 3, "disagree": 0}, "on_each_pair's_order": {"agree": 2, "disagree": 0, "too_close_to_tell": 1}, "mean_difference": -92.2, "mean_absolute_difference_as_percent_of_the_mean_size": 16.6, "mean_absolute_difference_in_changes_between_members_as_percent_of_their_mean_size": 37.1}, "PBEsol against r²SCAN+rVV10": {"on_each_member's_sign": {"agree": 3, "disagree": 0}, "on_each_pair's_order": {"agree": 2, "disagree": 0, "too_close_to_tell": 1}, "mean_difference": -119.0, "mean_absolute_difference_as_percent_of_the_mean_size": 21.5, "mean_absolute_difference_in_changes_between_members_as_percent_of_their_mean_size": 61.1}, "LDA against r²SCAN+rVV10": {"on_each_member's_sign": {"agree": 3, "disagree": 0}, "on_each_pair's_order": {"agree": 2, "disagree": 0, "too_close_to_tell": 1}, "mean_difference": -24.0, "mean_absolute_difference_as_percent_of_the_mean_size": 4.3, "mean_absolute_difference_in_changes_between_members_as_percent_of_their_mean_size": 45.4}, "one-shot HSE06 against r²SCAN+rVV10": {"on_each_member's_sign": {"agree": 3, "disagree": 0}, "on_each_pair's_order": {"agree": 1, "disagree": 0, "too_close_to_tell": 2}, "mean_difference": -149.0, "mean_absolute_difference_as_percent_of_the_mean_size": 26.8, "mean_absolute_difference_in_changes_between_members_as_percent_of_their_mean_size": 91.4}, "HSE06 against r²SCAN+rVV10": {"on_each_member's_sign": {"agree": 3, "disagree": 0}, "on_each_pair's_order": {"agree": 1, "disagree": 0, "too_close_to_tell": 2}, "mean_difference": -149.0, "mean_absolute_difference_as_percent_of_the_mean_size": 26.8, "mean_absolute_difference_in_changes_between_members_as_percent_of_their_mean_size": 97.3}}}, {"quantity": "the film's gap, in eV", "methods_and_checks": ["Single points, in VASP unless another code is named, on r²SCAN+rVV10 structures that the learned potential PET-MAD searched, at 0 K with static nuclei. One-shot HSE06 is HSE06's energy and levels on r²SCAN+rVV10's orbitals, without self-consistency. The crystals' ionisation energies in HSE06, one-shot or self-consistent, against 9 from photoemission on oxides and GaN: 7% off on average (our mark is 10%), and 3 are too large in size; the changes between them are 71% off (mark 50%), and 24 of 27 go the right way. This missed our marks. A search with twice the effort, from another seed, found a lower form, by over 0.02 J/m², in 0 of 40 bare films that keep their phase. The largest gain was 0.00 J/m², or 0% of their mean surface energy. The records give the forms so found, but a film with no such start may have missed as much. One-shot gaps are wider than self-consistent ones by 10% in TiO2, 32% in CeO2, and within 5% of them in our other compounds that had both."], "members": [{"member": "HfO2", "note": "It has left its phase, as it was cut.", "r²SCAN+rVV10": 5.18, "one-shot HSE06": 6.48, "HSE06": 6.36}, {"member": "ZrO2", "note": "It narrowly fails our marks, and is counted as having left its phase, though it may only be a distorted form of that. The levels' k-mesh misses the film's lowest empty level, so its electron affinity and gap aren't given."}, {"member": "Hf0.5Zr0.5O2", "note": "It has left its phase, as it was cut.", "r²SCAN+rVV10": 4.92, "one-shot HSE06": 6.19, "HSE06": 6.08}], "agreement": {"margin": 0.05, "all methods": {"on_each_member's_sign": {"agree": 2, "disagree": 0}, "on_each_pair's_order": {"agree": 1, "disagree": 0}}, "one-shot HSE06 against r²SCAN+rVV10": {"on_each_member's_sign": {"agree": 2, "disagree": 0}, "on_each_pair's_order": {"agree": 1, "disagree": 0}, "mean_difference": 1.29, "mean_absolute_difference_as_percent_of_the_mean_size": 25.4, "mean_absolute_difference_in_changes_between_members_as_percent_of_their_mean_size": 11.5}, "HSE06 against r²SCAN+rVV10": {"on_each_member's_sign": {"agree": 2, "disagree": 0}, "on_each_pair's_order": {"agree": 1, "disagree": 0}, "mean_difference": 1.17, "mean_absolute_difference_as_percent_of_the_mean_size": 23.2, "mean_absolute_difference_in_changes_between_members_as_percent_of_their_mean_size": 7.7}}}, {"quantity": "the mean strain of the free lattice, in per cent", "methods_and_checks": ["Single points, in VASP unless another code is named, on r²SCAN+rVV10 structures that the learned potential PET-MAD searched, at 0 K with static nuclei. One-shot HSE06 is HSE06's energy and levels on r²SCAN+rVV10's orbitals, without self-consistency. It hasn't been checked against measurements. A search with twice the effort, from another seed, found a lower form, by over 0.02 J/m², in 0 of 40 bare films that keep their phase. The largest gain was 0.00 J/m², or 0% of their mean surface energy. The records give the forms so found, but a film with no such start may have missed as much."], "members": [{"member": "HfO2", "note": "It has left its phase, as it was cut.", "r²SCAN+rVV10": 0.92}, {"member": "ZrO2", "note": "It narrowly fails our marks, and is counted as having left its phase, though it may only be a distorted form of that. The levels' k-mesh misses the film's lowest empty level, so its electron affinity and gap aren't given.", "r²SCAN+rVV10": 0.36}, {"member": "Hf0.5Zr0.5O2", "note": "It has left its phase, as it was cut.", "r²SCAN+rVV10": 0.94}]}]}